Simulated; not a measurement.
{"series": "The ions of Ti(OiPr)ₙ, in the gas", "what_changes": "the number of OiPr ligands, n", "about": "These values are gathered from the members' own records, and the series may have further members that aren't given here. A pair of members is compared in the methods that have both. The methods disagree on it if two put it in opposite orders, each by more than any stated margin, and it's otherwise too close to tell if one is within that margin. Signs are counted likewise. A percentage is null where the mean size is within the margin. Agreement between methods doesn't show that they're right.", "quantities": [{"quantity": "the vertical ionisation energy, in eV", "methods_and_checks": ["Single points in PySCF, in a triple-zeta basis with diffuse functions (quadruple zeta for CCSD(T)), on ωB97X-D3(BJ) structures, with a shared spin–orbit shift and, unless the value is vertical, zero-point energy. A member may never have been made. The check that follows covers only the members that are marked as within it. On 24 measured vertical ionisation energies of transition metals' compounds (d⁰ and d¹⁰ halides and oxides, metallocenes and two carbonyls), ωB97M-V is off by a mean of 0.22 eV (2.3%), which passes the limit of 5% that was set beforehand, as do its trends."], "members": [{"member": "Ti(OiPr)", "note": "The methods disagree on the spin of Ti(OiPr): the doublet is lower in ωB97M-V, by up to 0.08 eV. The relaxed Ti(OiPr) is taken as the quartet in every method.", "ωB97M-V": 6.14, "PBE0-D3(BJ)": 6.22, "r²SCAN-D4": 6.14, "B2GP-PLYP-D3(BJ)": 6.19, "CCSD(T)": 6.17}, {"member": "Ti(OiPr)2", "ωB97M-V": 6.37, "PBE0-D3(BJ)": 6.38, "r²SCAN-D4": 6.38, "B2GP-PLYP-D3(BJ)": 6.33}, {"member": "Ti(OiPr)3", "ωB97M-V": 6.81, "PBE0-D3(BJ)": 6.62, "r²SCAN-D4": 6.34, "B2GP-PLYP-D3(BJ)": 6.36}, {"member": "Ti(OiPr)4", "ωB97M-V": 9.2, "PBE0-D3(BJ)": 8.71, "r²SCAN-D4": 8.3, "B2GP-PLYP-D3(BJ)": 9.16}], "agreement": {"margin": 0.05, "all methods": {"on_each_member's_sign": {"agree": 4, "disagree": 0}, "on_each_pair's_order": {"agree": 5, "disagree": 0, "too_close_to_tell": 1}}, "PBE0-D3(BJ) against ωB97M-V": {"on_each_member's_sign": {"agree": 4, "disagree": 0}, "on_each_pair's_order": {"agree": 6, "disagree": 0}, "mean_difference": -0.147, "mean_absolute_difference_as_percent_of_the_mean_size": 2.7, "mean_absolute_difference_in_changes_between_members_as_percent_of_their_mean_size": 19.9}, "r²SCAN-D4 against ωB97M-V": {"on_each_member's_sign": {"agree": 4, "disagree": 0}, "on_each_pair's_order": {"agree": 5, "disagree": 0, "too_close_to_tell": 1}, "mean_difference": -0.34, "mean_absolute_difference_as_percent_of_the_mean_size": 4.8, "mean_absolute_difference_in_changes_between_members_as_percent_of_their_mean_size": 33.3}, "B2GP-PLYP-D3(BJ) against ωB97M-V": {"on_each_member's_sign": {"agree": 4, "disagree": 0}, "on_each_pair's_order": {"agree": 5, "disagree": 0, "too_close_to_tell": 1}, "mean_difference": -0.12, "mean_absolute_difference_as_percent_of_the_mean_size": 2.0, "mean_absolute_difference_in_changes_between_members_as_percent_of_their_mean_size": 15.6}}}, {"quantity": "the adiabatic ionisation energy, in eV", "methods_and_checks": ["Single points in PySCF, in a triple-zeta basis with diffuse functions (quadruple zeta for CCSD(T)), on ωB97X-D3(BJ) structures, with a shared spin–orbit shift and, unless the value is vertical, zero-point energy. A member may never have been made. Each ion has the lowest form that any start reached. Other isomers weren't searched for, and may lie lower. The check that follows covers only the members that are marked as within it. On 23 measured adiabatic ionisation energies of transition metals' compounds (small oxides, carbonyls, Cp compounds and three monofluorides), ωB97M-V is off by a mean of 0.22 eV (2.9%), which passes the limit of 5% that was set beforehand, as do its trends."], "members": [{"member": "Ti(OiPr)", "note": "The methods disagree on the spin of Ti(OiPr): the doublet is lower in ωB97M-V, by up to 0.08 eV. The relaxed Ti(OiPr) is taken as the quartet in every method.", "ωB97M-V": 5.92, "PBE0-D3(BJ)": 5.96, "r²SCAN-D4": 5.89, "B2GP-PLYP-D3(BJ)": 5.83, "CCSD(T)": 5.86}, {"member": "Ti(OiPr)2", "ωB97M-V": 6.15, "PBE0-D3(BJ)": 6.14, "r²SCAN-D4": 6.06, "B2GP-PLYP-D3(BJ)": 6.12}, {"member": "Ti(OiPr)3", "ωB97M-V": 6.45, "PBE0-D3(BJ)": 6.29, "r²SCAN-D4": 6.06, "B2GP-PLYP-D3(BJ)": 6.08}, {"member": "Ti(OiPr)4", "ωB97M-V": 8.49, "PBE0-D3(BJ)": 8.29, "r²SCAN-D4": 8.15, "B2GP-PLYP-D3(BJ)": 8.46}], "agreement": {"margin": 0.05, "all methods": {"on_each_member's_sign": {"agree": 4, "disagree": 0}, "on_each_pair's_order": {"agree": 5, "disagree": 0, "too_close_to_tell": 1}}, "PBE0-D3(BJ) against ωB97M-V": {"on_each_member's_sign": {"agree": 4, "disagree": 0}, "on_each_pair's_order": {"agree": 6, "disagree": 0}, "mean_difference": -0.0825, "mean_absolute_difference_as_percent_of_the_mean_size": 1.5, "mean_absolute_difference_in_changes_between_members_as_percent_of_their_mean_size": 10.9}, "r²SCAN-D4 against ωB97M-V": {"on_each_member's_sign": {"agree": 4, "disagree": 0}, "on_each_pair's_order": {"agree": 5, "disagree": 0, "too_close_to_tell": 1}, "mean_difference": -0.213, "mean_absolute_difference_as_percent_of_the_mean_size": 3.1, "mean_absolute_difference_in_changes_between_members_as_percent_of_their_mean_size": 16.6}, "B2GP-PLYP-D3(BJ) against ωB97M-V": {"on_each_member's_sign": {"agree": 4, "disagree": 0}, "on_each_pair's_order": {"agree": 5, "disagree": 0, "too_close_to_tell": 1}, "mean_difference": -0.13, "mean_absolute_difference_as_percent_of_the_mean_size": 1.9, "mean_absolute_difference_in_changes_between_members_as_percent_of_their_mean_size": 13.5}}}, {"quantity": "the adiabatic electron affinity, in eV", "methods_and_checks": ["Single points in PySCF, in a triple-zeta basis with diffuse functions (quadruple zeta for CCSD(T)), on ωB97X-D3(BJ) structures, with a shared spin–orbit shift and, unless the value is vertical, zero-point energy. A member may never have been made. Each ion has the lowest form that any start reached. Other isomers weren't searched for, and may lie lower. The check that follows covers only the members that are marked as within it. On 36 measured adiabatic electron affinities of transition metals' compounds (mostly oxides and carbonyls, with only two halides), ωB97M-V is off by a mean of 0.20 eV (9.8%), which passes the limit of 12% that was set beforehand, as do its trends."], "members": [{"member": "Ti(OiPr)", "note": "The methods disagree on the spin of Ti(OiPr): the doublet is lower in ωB97M-V, by up to 0.08 eV. The relaxed Ti(OiPr) is taken as the quartet in every method.", "ωB97M-V": 0.8, "PBE0-D3(BJ)": 0.62, "r²SCAN-D4": 0.57, "B2GP-PLYP-D3(BJ)": 0.72, "CCSD(T)": 0.91}, {"member": "Ti(OiPr)2", "note": "In the reference determinant of B2GP-PLYP-D3(BJ), Ti(OiPr)2⁻ is a mixture of spins (⟨S²⟩ is 1.04, against 0.75 for a pure doublet), which makes B2GP-PLYP-D3(BJ) less sure.", "ωB97M-V": 0.64, "PBE0-D3(BJ)": 0.41, "r²SCAN-D4": 0.35, "B2GP-PLYP-D3(BJ)": 0.43}, {"member": "Ti(OiPr)3", "ωB97M-V": 0.16, "PBE0-D3(BJ)": -0.04, "r²SCAN-D4": 0.01, "B2GP-PLYP-D3(BJ)": 0.01}, {"member": "Ti(OiPr)4", "ωB97M-V": 0.6, "PBE0-D3(BJ)": 0.39, "r²SCAN-D4": 0.11, "B2GP-PLYP-D3(BJ)": 0.24}], "agreement": {"margin": 0.05, "all methods": {"on_each_member's_sign": {"agree": 3, "disagree": 0, "too_close_to_tell": 1}, "on_each_pair's_order": {"agree": 5, "disagree": 0, "too_close_to_tell": 1}}, "PBE0-D3(BJ) against ωB97M-V": {"on_each_member's_sign": {"agree": 3, "disagree": 0, "too_close_to_tell": 1}, "on_each_pair's_order": {"agree": 5, "disagree": 0, "too_close_to_tell": 1}, "mean_difference": -0.205, "mean_absolute_difference_as_percent_of_the_mean_size": 37.3, "mean_absolute_difference_in_changes_between_members_as_percent_of_their_mean_size": 8.2}, "r²SCAN-D4 against ωB97M-V": {"on_each_member's_sign": {"agree": 3, "disagree": 0, "too_close_to_tell": 1}, "on_each_pair's_order": {"agree": 5, "disagree": 0, "too_close_to_tell": 1}, "mean_difference": -0.29, "mean_absolute_difference_as_percent_of_the_mean_size": 52.7, "mean_absolute_difference_in_changes_between_members_as_percent_of_their_mean_size": 55.1}, "B2GP-PLYP-D3(BJ) against ωB97M-V": {"on_each_member's_sign": {"agree": 3, "disagree": 0, "too_close_to_tell": 1}, "on_each_pair's_order": {"agree": 5, "disagree": 0, "too_close_to_tell": 1}, "mean_difference": -0.2, "mean_absolute_difference_as_percent_of_the_mean_size": 36.4, "mean_absolute_difference_in_changes_between_members_as_percent_of_their_mean_size": 45.9}}}, {"quantity": "the peak of the total cross section for ionisation by electrons, in Å²", "methods_and_checks": ["The binary-encounter-Bethe (BEB) model, on PySCF's Hartree–Fock orbitals with its threshold moved to DFT's ionisation energy, or on G₀W₀'s levels from ωB97X-D3(BJ). Both have core potentials beyond Ne. On 1 measured peak cross section of a transition metal's compound, BEB on Hartree–Fock's levels is off by 0.30 Å² (2.0%), but that is too few to judge."], "members": [{"member": "Ti(OiPr)", "note": "The methods disagree on the spin of Ti(OiPr): the doublet is lower in ωB97M-V, by up to 0.08 eV. The relaxed Ti(OiPr) is taken as the quartet in every method.", "BEB on Hartree–Fock's levels": 13.9, "BEB on G₀W₀'s levels": 16.1}, {"member": "Ti(OiPr)2", "BEB on Hartree–Fock's levels": 22.4, "BEB on G₀W₀'s levels": 25.9}, {"member": "Ti(OiPr)3", "BEB on Hartree–Fock's levels": 31.1, "BEB on G₀W₀'s levels": 36.1}, {"member": "Ti(OiPr)4", "BEB on Hartree–Fock's levels": 39.6, "BEB on G₀W₀'s levels": 46.5}], "agreement": {"BEB on G₀W₀'s levels against BEB on Hartree–Fock's levels": {"on_each_member's_sign": {"agree": 4, "disagree": 0}, "on_each_pair's_order": {"agree": 6, "disagree": 0}, "mean_difference": 4.4, "mean_absolute_difference_as_percent_of_the_mean_size": 16.4, "mean_absolute_difference_in_changes_between_members_as_percent_of_their_mean_size": 18.2}}}, {"quantity": "the mean static electronic polarisability, in Å³", "methods_and_checks": ["ωB97M-V without its VV10 term, in PySCF, with all electrons in x2c-TZVPPall and diffuse functions. The polarisability is the electronic part alone, from the dipole in small static fields. The check that follows covers only the members that are marked as within it. On 16 measured polarisabilities (of hydrides, halides, three metallocenes and OsO4), ωB97M-V is off by a mean of 0.31 Å³ (3.6%), which passes the limit of 6% that was set beforehand, as do its trends."], "members": [{"member": "Ti(OiPr)", "note": "The methods disagree on the spin of Ti(OiPr): the doublet is lower in ωB97M-V, by up to 0.08 eV. The relaxed Ti(OiPr) is taken as the quartet in every method.", "ωB97M-V": 20.9}, {"member": "Ti(OiPr)2", "ωB97M-V": 20.4}, {"member": "Ti(OiPr)3", "ωB97M-V": 24.8}, {"member": "Ti(OiPr)4", "ωB97M-V": 30.3}]}]}